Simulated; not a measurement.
{"formula": "Y6SnP2Se3", "space_group": "C2/m", "property": "optical response and colour of a metal", "method": {"name": "r²SCAN", "program": "dft", "known_error": "In our tests on 21 metals, its reflectance near 633 nm missed the measured one by 4 percentage points in the median, but by 19 to 28 in copper, TiN and AuAl₂, and in an earlier test by 38 in VN."}, "notes": ["The spectrum is that of independent particles, without local fields or spin–orbit coupling. The free electrons' damping isn't calculated, but taken as 0.1 eV. The transitions between bands are smeared by 0.1 eV, and their lifetimes, which would smooth peaks and dips, are left out.", "A reflectance is a flat surface's at normal incidence, and the colour is that of its mirror reflection in daylight. They and ε are means over polarisations. The film is free-standing and has that mean ε, and the sunlight is AM1.5G. The sphere is far smaller than the wavelength, and a value for a range is a mean over photon energy. The dip is the lowest clear local minimum from 390 to 750 nm, and its place is only rough.", "The lowest plasmon is taken as the first energy at which ε₁ rises through zero with an ε₂ under 2, or under 5 if that zero is sharp. The strongest peak of energy loss can lie far higher. Over 8 eV ε₁ often grazes zero, so the plasmon can be many eV wide, and another zero could have counted. Its energy hasn't been tested against measurement."], "values": {"unscreened_plasma_energy_of_free_electrons_eV": 3.7, "least_unscreened_plasma_energy_over_polarisations_eV": 3.21, "polarisation_of_plasmon_and_onset": "in the direction in which the crystal conducts best", "lowest_plasmon_eV": 16.22, "interband_onset_eV": null, "reflectance_percent": {"450 nm": 27, "550 nm": 28, "633 nm": 30, "650 nm": 31}, "permittivity_at_633_nm": {"ε1": 4.0, "ε2": 7.2}, "dip_in_reflectance": {"wavelength_nm": 480, "reflectance_percent": 27}, "interband_ε2": {"0.5 eV": 16, "0.75 eV": 7.0, "1 eV": 5.3, "1.25 eV": 4.7, "1.5 eV": 6.1, "2 eV": 6.8, "3 eV": 6.8, "5 eV": 7.4}, "colour_CIELAB": {"L*": 60, "a*": 2, "b*": 1, "C*": 2}, "sunlight_absorbed_by_an_opaque_piece_percent": 62, "daylight_through_a_10_nm_film_percent": 53, "width_of_hyperbolic_range_eV": 0.0, "absorption_of_a_small_sphere_in_water_um2_per_um3": {"400 to 700 nm": 15, "700 to 1350 nm": 14}, "mean_interband_ε2_from_800_to_2500_nm": 7.0}, "structure": {"cell": {"a": 17.981, "b": 4.101, "c": 8.288, "beta": 103.48}, "sites": [["Y", "4i", 0.1691, 0, 0.1016], ["Y", "4i", 0.1724, 0, 0.5726], ["Y", "4i", 0.4942, 0, 0.7419], ["Sn", "2a", 0, 0, 0], ["P", "4i", 0.3316, 0, 0.6631], ["Se", "2c", 0, 0, 0.5], ["Se", "4i", 0.334, 0, 0.1682]], "relaxed_in": "r²SCAN", "starting_structure": "a calculated one from the Alexandria database"}, "ground_state": {"method": "r²SCAN", "program": "dft", "energy_above_hull_meV_per_atom": 30, "magnetic_order": "none"}, "notes_on_the_results": {"notes": ["The free electrons' plasma energy is 3.70 eV (4.0 along b, 3.8 at 25° from a and 3.2 at 12° from c). The plasmon is given for light polarised in the direction in which the crystal conducts best. That polarisation's ε₁ first rises through zero at 1.32 eV, but with an ε₂ of 5.0 that is too damped to count as a plasmon. With such a loss a zero counts only if its width is under a fifth of its energy, and this one's width is 0.52 eV. The lowest zero that is sharp, or has little loss, is the plasmon at 16.22 eV.", "Up to 8 eV, the mean ε₂ of the transitions between bands has local peaks of 7.2 at 1.8 eV and 8.3 at 5.4 eV. For light polarised in the direction in which the crystal conducts best, the ε₂ of the transitions between bands is already over 1 at 0.3 eV, the lowest energy that is looked at, so no onset is given. A clear window, in which it stays under 1 just above the plasmon, is looked for only where the plasmon lies under 5 eV.", "At 633 nm, depending on the polarisation, the reflectance runs from 28 to 34%, a contrast of 6 points.", "Between 0.5 and 5 eV, a small sphere of it in water absorbs with its most prominent peak at 1.16 eV, where its cross-section for each volume is 20 μm² per μm³ and ε is −1.8 + 4.4i for the polarisation that absorbs most. By 5 eV that cross-section has risen further, to 40. The sphere's plasmon needs ε₁ near −3.5 and a small ε₂.", "From 6.37 eV to 6.94 eV, ε₁ is negative for one polarisation and positive for another, and that is the widest of several such stretches. But to count as hyperbolic it has to be larger in size than ε₂ in both, and no such range is 0.05 eV wide. Within that stretch it comes nearest at 6.64 eV, where ε is −1.0 + 7.4i along b and 0.95 + 7.2i at 36° from c."]}, "run_times": {"this_property": ["r²SCAN single point with independent-particle optics (12 atoms, 240 k-points, 120-point k-mesh for the optics, 184 bands, k·p interpolation between the k-points): 59 s on 16 vCPUs (AMD EPYC)."]}}